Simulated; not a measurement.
{"formula": "Ca3B2N4", "space_group": "Cmce", "property": "Bader charges", "method": {"name": "r²SCAN, with Bader's analysis of the density", "program": "our DFT code", "known_error": "In our tests on over 100 crystals, our DFT code's and VASP's mean charges of an element differed by 0.01 e in the median, and by about 0.3 e at most, in perchlorates, where our DFT code's match a calculation with all the electrons."}, "notes": ["Sites are numbered by element in the order of the structure's list, and are given only where an element's atoms differ by 0.05 e or more.", "A Bader charge is not an oxidation state: in a salt it's usually smaller, and in an alloy it also counts how the atoms share the space.", "Our own script averages the atoms' charges, and gives any maximum of the density on a bond between two like atoms of a non-metal or metalloid to those atoms.", "The remaining notes are on the crystal's structure and ground state.", "The gap in r²SCAN is typically 20 to 30% too narrow, by our tests."], "structure": {"cell": {"a": 10.195, "b": 7.307, "c": 20.92}, "sites": [["Ca", "4a", 0, 0, 0], ["Ca", "8f", 0, 0.034, 0.2456], ["Ca", "8f", 0, 0.2371, 0.8792], ["Ca", "16g", 0.2461, 0.0232, 0.3773], ["B", "8c", 0.25, 0.25, 0], ["B", "8e", 0.25, 0.2855, 0.25], ["B", "8f", 0, 0.2285, 0.63], ["N", "8f", 0, 0.0503, 0.6432], ["N", "8f", 0, 0.09, 0.1214], ["N", "16g", 0.1584, 0.2146, 0.7956], ["N", "16g", 0.1787, 0.2086, 0.9485]], "relaxed_in": "r²SCAN", "starting_structure": "a calculated one from the Materials Project"}, "values": {"mean_charges_e": {"Ca": 1.54, "B": 2.13, "N": -2.22}, "charges_of_unlike_sites_e": {"Ca1": 1.56, "Ca2": 1.55, "Ca3": 1.51, "Ca4": 1.55}, "mean_basin_volumes_Å3": {"Ca": 12.5, "B": 3.5, "N": 21.0}}, "ground_state": {"method": "r²SCAN", "program": "our DFT code", "energy_above_hull_meV_per_atom": 0, "magnetic_order": "none"}, "run_times": {"this_property": ["Our DFT code, r²SCAN single point with Bader charges (54 atoms, 50 k-points): 25 s on 16 vCPUs (AMD EPYC)."]}}